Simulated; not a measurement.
{"formula": "FeCoIr4", "space_group": "Cmc2_1", "property": "plasma frequency and Fermi velocity", "method": {"name": "r²SCAN", "program": "The DFT code and BoltzTraP2 26.3.1", "known_error": "In our tests on 28 metals, its plasma frequencies missed the measured ones by 13% in the median and were mostly too high, most of all in the magnets Fe and FeSn, at 1.7 and 2.6 times the measured."}, "notes": ["BoltzTraP2 interpolated the bands from 2028 irreducible k-points. The sums over the Fermi surface are at 300 K, without spin–orbit coupling. The plasma frequency is Drude's, unscreened. All electrons are taken to have one mean free path λ, which isn't calculated. Correlations that make electrons heavier are left out.", "These are the figures of the magnetic order that is given, and can change much with that order.", "The remaining notes are on the crystal's structure and ground state.", "r²SCAN puts the magnetic metals Cr, Fe and Co too low in energy beside many of their compounds, so one that has been made can seem unstable, most of all where that element is among its competing phases.", "r²SCAN can give a metal moments that are too large, or that the real one lacks, and can choose the wrong order."], "values": {"plasma_frequency_eV": 2.46, "rms_fermi_velocity_1e5_m_per_s": 1.94, "resistivity_times_mean_free_path_1e-16_ohm_m2": 17.7, "lowest_plasma_frequency_eV": 2.02, "highest_plasma_frequency_eV": 2.91, "resistivity_times_mean_free_path_along_best_axis_1e-16_ohm_m2": 13.3, "resistivity_times_mean_free_path_along_worst_axis_1e-16_ohm_m2": 24.2}, "structure": {"cell": {"a": 3.774, "b": 11.225, "c": 7.6}, "sites": [["Fe", "4a", 0, 0.1643, 0], ["Co", "4a", 0, 0.3363, 0.2475], ["Ir", "4a", 0, 0.0008, 0.7529], ["Ir", "4a", 0, 0.1711, 0.5033], ["Ir", "4a", 0, 0.33, 0.7553], ["Ir", "4a", 0, 0.4987, 0.5015]], "relaxed_in": "r²SCAN", "starting_structure": "a calculated one from the Alexandria database"}, "ground_state": {"method": "r²SCAN", "program": "dft", "energy_above_hull_meV_per_atom": 76, "magnetic_order": "antiferromagnetic"}, "notes_on_the_results": {"notes": ["The plasma frequency is 2.91 eV along a, 2.38 along c and 2.02 along b, with a root mean square of 2.46. On their own k-mesh, these sums have 0.83 states per eV and atom at the Fermi level.", "The resistivity times λ is 13.3 × 10⁻¹⁶ Ω m² along a, 18.8 along c and 24.2 along b, with a harmonic mean of 17.7."]}, "run_times": {"this_property": ["r²SCAN single point with band energies, 25 runs (24 atoms, 320 k-points, spin-polarised): from 78 s (bands at 50 k-points) to 7.0 min (bands at 225 k-points) on 16 vCPUs, summing to 91 min.", "BoltzTraP2, band interpolation and Boltzmann transport, 5 runs (24 atoms): from 6 s (34 bands, 50 irreducible k-points) to 37 s (38 bands, 2,028 irreducible k-points) on 4 vCPUs (AMD EPYC), summing to 71 s.", "Together these used 24 vCPU-hours."]}}